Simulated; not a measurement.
{"step": "CH3O* → CH3* + O*", "face": "CsCl-type RuSi(110)", "about": "Part of a network of reactions for the thermal atomic layer deposition of RuSi on itself. The slab was cut from the crystal at rev-vdW-DF2's lattice (a = 2.931 Å), and is 6.3 Å thick, with its lowest 50% of atoms held and Ru and Si outermost. In rev-vdW-DF2 it had the lowest surface energy of 8 endings of 5 low-index faces that aren't polar, each in its smallest cell, at chemical potentials midway between those of the film's equilibria with its two neighbouring solids. In rev-vdW-DF2's tests of this slab with Cl, CO and an adatom, a finer k-mesh than the energies' moved an energy of adsorption by up to 0.03 eV (1.5%), a wider cell (where the site was the same) by 0.02 eV (1.1%), and more held layers by 0.04 eV (2.2%), where the percentages are of those energies' mean size. The film is taken to be this form of the crystal, though it may grow in another, or be amorphous.", "method": "Plane-wave PAW DFT in our DFT code. rev-vdW-DF2 made the structures and vibrations, from starts that learned potentials proposed, and r²SCAN+rVV10, optB88-vdW and RPBE are single points on those structures. optB88-vdW is close kin to rev-vdW-DF2, so their agreement shows little, and RPBE has no dispersion, so it binds large fragments too weakly. A star marks what is adsorbed. Each fragment is alone in its cell on a clean face, where a film that grows is crowded and rough. Energies are electronic, with no zero-point energy unless they say so. The slab is Ru32Si32, with its lowest 32 atoms held, in a cell of 0.97 nm² by 22.5 Å, with a dipole correction. Its k-mesh is 2×2 shifted for structures and 3×3 for energies, which are extrapolated from a Gaussian smearing of 0.2 eV. Each energy had a search for lower electronic states. rev-vdW-DF2's also tested for a magnet, and the other methods have spin only where it found one. Wavenumbers are with the slab held still, so by the reduced mass the stretch of a bond to one of its atoms is too low, by up to about half where that atom is much the lighter. Reactants and products are each at their lowest found, and apart, from runs that aren't among those timed here. Atoms count as bonded within 1.22 times the sum of their covalent radii plus 0.1 Å, and hollows of different stacking aren't told apart.", "search": "The learned potential PET-MAD began 18 scans and 40 guesses with the bonds half made, and refined the lowest, which it also tried at 24 other places. Another learned potential climbed from 32 copies of the lowest tops. DFT tried 4 of the lowest paths, and a lower one may exist. Moves between sites and conformers are taken to be faster than the step. One calculator jumped between all these structures, which is the likely cause of any warning on its trajectory's energy.", "known_errors": ["Against 15 barriers of small molecules on Ru, Rh, Ir and NiAl, derived from measurements (three are those of functionals that match molecular beams, one of them RPBE), the mean absolute error was 0.41 eV (46% of the mean size) in rev-vdW-DF2, 0.50 (55%) in r²SCAN+rVV10, 0.35 (39%) in optB88-vdW and 0.16 (18%) in RPBE. On average rev-vdW-DF2 put the 7 from the gas 0.56 eV (77%) too low, the 5 splittings on the surface 0.29 eV (31%) too low and the 3 recombinations 0.28 eV (22%) too high. In rev-vdW-DF2, 29 differences between them of over 0.2 eV (0.87 on average) were 58% off, and 86% had the right sign. So rev-vdW-DF2 missed our pass mark (0.2 eV and 25%, with differences under 50% off and 85% right in sign). RPBE met it. Trends between faces are barely tested. No measured case had a halogen, a precursor or a large ligand, or was on Mo or a silicide.", "A random 162 steps were searched again on PET-MAD alone, about three times as hard and from another seed. In rev-vdW-DF2 its top was over 0.1 eV lower (about 14% of a typical barrier) in 24, and that much higher in 11. Only 10 of the lower ones were converged saddles that lead to the products, and those were at most 0.5 eV lower.", "As a test of the program alone, VASP made r²SCAN+rVV10 single points on the same structures for 1099 steps of smaller fragments without spin. Its barriers differed from our DFT code's by a mean 0.004 eV (0.6% of their mean size), and by at most 0.03."], "outcome": "The top is a saddle that was converged on DFT's forces, with a negative curvature along its mode. DFT relaxations from its two sides gave the structures before and after it. Those could stop at 0.05 eV/Å, so either may be a shelf and no true minimum.", "top_above_the_reactants_eV": {"rev-vdW-DF2": 1.5, "r²SCAN+rVV10": 1.38, "optB88-vdW": 1.61, "RPBE": 1.8, "range": "0.42 eV, 27% of their mean size (0.23 eV without RPBE)"}, "reaction_energy_eV": {"rev-vdW-DF2": -0.23, "r²SCAN+rVV10": -0.37, "optB88-vdW": -0.11, "RPBE": 0.13, "range": "0.50 eV, 238% of their mean size (0.26 eV without RPBE)", "signs": "differ, but only by RPBE's"}, "rates": {"about": "By transition-state theory, at kT/h over the highest in free energy of the top and the two sides, with no tunnelling, diffusion or count of equivalent paths. Where two fragments meet, a constant is per site, and is to be multiplied by both coverages. The adsorbate's atoms vibrate harmonically on a rigid slab, with imaginary modes and those under 50 cm⁻¹ raised to that, which understates the entropy of what is loosely bound.", "°C": [200, 300, 400], "forward": {"rev-vdW-DF2_zero_point_change_to_the_top_eV": -0.12, "rev-vdW-DF2_prefactor_over_the_top_at_300_°C_per_s": "8.1e+12", "log10_rate_constant_per_s": {"rev-vdW-DF2": [-1.9, 0.8, 2.7], "r²SCAN+rVV10": [-0.6, 1.8, 3.6], "optB88-vdW": [-3.0, -0.2, 1.9], "RPBE": [-5.1, -1.9, 0.4], "range": [4.5, 3.7, 3.2], "range_without_RPBE": [2.4, 2.0, 1.7]}}, "backward": {"rev-vdW-DF2_zero_point_change_to_the_top_eV": -0.05, "rev-vdW-DF2_prefactor_over_the_top_at_300_°C_per_s": "1.9e+13", "log10_rate_constant_per_s": {"rev-vdW-DF2": [-4.8, -1.6, 0.7], "r²SCAN+rVV10": [-4.9, -1.7, 0.6], "optB88-vdW": [-4.6, -1.4, 0.8], "RPBE": [-4.1, -1.0, 1.1], "range": [0.8, 0.7, 0.5], "range_without_RPBE": [0.3, 0.3, 0.2]}}}, "in_rev-vdW-DF2": {"apart": {"CH3O*": "O to 1 Si", "CH3*": "C to 1 Ru", "O*": "O to 2 Ru and 1 Si"}, "along_the_path": {"before": {"eV_against_the_top_on_the_structures_mesh": -1.32, "parting_C1–O5_Å": 1.46, "bonded": "O to 2 Ru and 1 Si"}, "top": {"eV_against_the_top_on_the_structures_mesh": 0.0, "parting_C1–O5_Å": 2.23, "bonded": "O to 2 Ru and 1 Si"}, "after": {"eV_against_the_top_on_the_structures_mesh": -1.77, "parting_C1–O5_Å": 3.53, "bonded": "C to 1 Ru; O to 2 Ru and 1 Si"}}, "at_the_top": {"bonds_to_the_slab_Å": {"O5–Si(s)": [1.68], "O5–Ru(s)": [2.18, 2.18]}, "own_bonds_Å": {"C1–H2": 1.09, "C1–H3": 1.09, "C1–H4": 1.09}, "bader_charge_e": -1.11, "bader_charges_e": {"C1": -0.05, "H2": 0.06, "H3": 0.07, "H4": 0.07, "O5": -1.26}, "work_function_eV": {"clean": 5.14, "with_it": 4.72}, "d_band_centre_of_the_bonded_atoms_when_clean_eV": -1.33, "moment_of_the_cell_μB": 0.22, "largest_move_of_a_slab_atom_Å": 0.32, "wavenumbers_cm-1": "349i 18 58 173 204 303 533 606 634 910 1361 1369 3023 3190 3199", "structure_Å": "C1 0.00 0.00 2.80; H2 0.89 -0.62 2.73; H3 0.13 1.05 3.06; H4 -0.93 -0.49 3.06; O5 -1.10 0.76 1.01; Si(s) 0.00 -0.02 -0.01; Ru(s) -2.88 0.26 -0.13; Ru(s) -1.22 2.60 -0.13"}}, "doubts": ["Some of these results are doubtful; see the notes after them."], "notes_on_the_results": {"doubts": ["The top had the program's warning on its electronic state: uncompensated moments."]}, "run_times": ["a search for a fragment's poses with the learned potential PET-MAD (69 atoms): 172 s on 16 vCPUs (AMD EPYC).", "a search for a step's saddles with the learned potential PET-MAD (69 atoms): 1,175 s on 16 vCPUs (AMD EPYC).", "rev-vdW-DF2 search for a saddle and its ends in our DFT code, with the learned potential PET-MAD choosing the steps, 2 runs (69 atoms): 416 to 857 s each on 16 vCPUs (AMD EPYC).", "rev-vdW-DF2 relaxation of a slab in our DFT code (64 atoms): 22 s on 16 vCPUs (AMD EPYC).", "rev-vdW-DF2 single point on a slab in our DFT code, with a search for lower electronic states, 3 runs (64 to 69 atoms): 13 to 399 s each on 16 vCPUs (AMD EPYC).", "r²SCAN+rVV10 single point on a slab in our DFT code, with a search for lower electronic states, 2 runs (64 to 69 atoms): 57 to 260 s each on 16 vCPUs (AMD EPYC).", "optB88-vdW single point on a slab in our DFT code, with a search for lower electronic states, 2 runs (64 to 69 atoms): 25 to 199 s each on 16 vCPUs (AMD EPYC).", "RPBE single point on a slab in our DFT code, with a search for lower electronic states, 2 runs (64 to 69 atoms): 15 to 186 s each on 16 vCPUs (AMD EPYC).", "searches for saddles and their ends with a learned potential, and not DFT (69 atoms): 10 s on one shared H100.", "rev-vdW-DF2 force constants of an adsorbate by finite differences in our DFT code (69 atoms): 448 s on 16 vCPUs (AMD EPYC)."]}